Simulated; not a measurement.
{"formula": "Y3GeC", "space_group": "Cmcm", "property": "Bader charges", "method": {"name": "r²SCAN, with Bader's analysis of an all-electron density by linearised augmented plane waves (LAPW), on the structure that was relaxed by PAW", "program": "The DFT code, after a first analysis in the DFT code", "known_error": "LAPW is used since a first analysis by PAW showed a very flat density between the atoms. There a small change of the density can create, remove or multiply the electrons outside the atoms, and the DFT code warns that even a small error or strain can change an atom's charge by over 1 e. We give no figure for LAPW's own error, and these values are for one functional, one volume and one k-mesh, and for its default basis. A larger basis can still change or remove a faint maximum."}, "notes": ["Sites are numbered by element in the order of the structure's list, and are given only where an element's atoms differ by 0.05 e or more.", "A Bader charge is not an oxidation state: in a salt it's usually smaller, and in an alloy it also counts how the atoms share the space.", "Our own script averages the atoms' charges, and gives any maximum of the density on a bond between two like atoms of a non-metal or metalloid to those atoms.", "Electrons between the atoms, as in an electride, count as an atom's unless the density has a maximum there.", "The remaining notes are on the crystal's structure and ground state.", "r²SCAN can give a metal moments that are too large, or that the real one lacks, and can choose the wrong order."], "values": {"mean_charges_e": {"Y": 1.54, "Ge": -2.15, "C": -2.38}, "charges_of_unlike_sites_e": {"Y1": 1.47, "Y2": 1.58}, "mean_basin_volumes_Å3": {"Y": 17.5, "Ge": 36.5, "C": 21.1}, "electrons_outside_the_atoms_per_formula_unit": 0.1}, "structure": {"cell": {"a": 3.735, "b": 12.46, "c": 9.543}, "sites": [["Y", "4c", 0, 0.0596, 0.25], ["Y", "8f", 0, 0.3727, 0.0534], ["Ge", "4c", 0, 0.7471, 0.25], ["C", "4a", 0, 0, 0]], "relaxed_in": "r²SCAN", "starting_structure": "a calculated one from the Alexandria database"}, "ground_state": {"method": "r²SCAN", "program": "dft", "energy_above_hull_meV_per_atom": 12, "magnetic_order": "ferromagnetic", "kind_of_order_is_decided_in_this_method": false}, "notes_on_the_results": {"notes": ["The density has maxima away from the nuclei, whose 0.10 electrons per formula unit belong to no atom.", "Those maxima are faint: on the way to a nearby nucleus the density falls by at most 0.094%. The charges of a formula unit's atoms add up to the electrons outside the atoms, and so depend on them too.", "No other run in this record confirms LAPW's figures.", "The LAPW run was spin-polarised, and its cell of 10 atoms ended with an absolute magnetisation of 2.80 μB, for the first analysis's 2.80. Its warning lost_moment compares with the moments that it began with."]}, "run_times": {"this_property": ["r²SCAN single point with Bader charges (10 atoms, 432 k-points, spin-polarised): 38 s on 16 vCPUs (AMD EPYC).", "r²SCAN all-electron LAPW single point with Bader charges (10 atoms, 432 k-points, spin-polarised): 5.4 min on 4 vCPUs (Intel Xeon).", "Together these used 32 vCPU-minutes."]}}